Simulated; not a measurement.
{"step": "Si–F → bare Si + F in a nearby bond", "site": "a dangling bond on Si, backed by three Si", "place": "0.8 Å into the Si₀.₇₅Ge₀.₂₅ from interface 2, strained Si₀.₇₅Ge₀.₂₅(001) under SiO₂", "stack": "SiO₂ on strained Si₀.₇₅Ge₀.₂₅(001)", "series": ["F that leaves one passivated site, to end in a nearby bond (at H110, a dangling bond on Si, backed by three Si) in a stack of SiO₂ on strained Si₀.₇₅Ge₀.₂₅(001), by the charge", "the step X–F → bare X + F in a nearby bond (X is the site's own atom), at the dangling bonds in a stack of SiO₂ on strained Si₀.₇₅Ge₀.₂₅(001)"], "model": "The clean cell has 208 atoms and is 10.9 × 10.9 Å in the plane. It repeats 18 Å of Si₀.₇₅Ge₀.₂₅ and 12 Å of amorphous SiO₂, with no vacuum. In the plane the Si₀.₇₅Ge₀.₂₅ has r²SCAN's lattice constant of Si (a = 5.444 Å). The alloy is ordered, but its atoms that bond to the film's anions are all Si, and so are those that bear H. Its band edges are those of a 16-atom cell of another order, which in r²SCAN lay within 0.06 eV (about 10% of the gap) of the mean of six random 64-atom ones. The film is one small, fully bonded network of about 2.2 g/cm³, which stands in for the glass. The channel's atoms with one, two and three bonds to O number 2, 5 and 2 at interface 1, and 2, 5 and 0 at interface 2. The cell has the bonds of a model of SiO₂ on Si(001). That is one of 48 networks that were annealed by switching bonds under a model of springs, with six H atoms on chosen sorts of site. The learned potential PET-MAD relaxed the lowest, and r²SCAN chose among eight for a low energy, a clean gap, a small field in the channel and a usual density. The cell was aged until 47 anneals and pushes with PET-MAD proposed nothing that r²SCAN put 0.01 eV lower. r²SCAN then relaxed its atoms and its period. A real interface has many local structures, and this is only one. The disorder of so small a cell leaves a built-in field of about 0.5 V/nm in the film, in HSE06, which shifts its levels with depth. The alloy's order has two planes of pure Si and two of half Ge in turn, which a trend with depth will follow. The three planes beside interface 2 have no Ge.", "method": "Plane-wave PAW DFT in our DFT code, with waves that fade out about a cutoff of 510 eV and end at 561, the one k-point (¼, ¼, ¼) and 0.01 eV of Gaussian smearing. A model of springs sketched routes for this step, with its possible partners and the sides from which they meet. A learned potential followed those, and proposed 4 routes. The meta-GGA r²SCAN took a single point at each one's top, and relaxed the ends of each, with all atoms free in a fixed lattice. It ran a climbing-image nudged elastic band of five inner images on 1 of them. The screened hybrid HSE06 then relaxed that route's ends and band again. The values in the double range-separated hybrid HISS are single points on HSE06's structures. The values in the GGA RPBE are single points on r²SCAN's structures. The periodic images of each stage's fitted dipole are removed by this study's own model of layered dielectrics. Every functional's start, top and end were solved with a search for lower electronic states. This is one step at one site of one model, and another mechanism can be lower. The energies have no vibrations, tunnelling or temperature.", "known_errors": "Against 10 measured activation energies of H₂'s reaction with dangling bonds and of the H's loss, with zero-point terms, HSE06 was 0.35 eV off on average (16% of their size). That missed our marks, but beat predicting no change between like cases. The others' mean misses were: HISS 0.36 eV (17%), r²SCAN 0.39 eV (18%). At the Si and Ge of a channel, its barriers counted from H₂ in the gas were on average 0.33 eV too low (21%), and its energies to free an H atom 0.48 eV too high (18%). Some of the measured barriers count from H₂ dissolved in the oxide, which could move that first error by 0.1 eV (6%) either way. Those are all in Si, SiGe, SiC or SiO₂, and no other material's, passivant's or step's energy was checked. In 162 cases drawn at random, a wider search from another seed found a top over 0.1 eV lower in r²SCAN for 11, by up to 1.05 eV (65% of its barrier). In 124 cases, VASP's r²SCAN barrier on the same structures differed by 0.01 eV on average (0.9%). A site alone was relaxed once from the clean stack's structure, with no search for lower forms. ", "notes": ["In HSE06 and r²SCAN F209 ends on Si4 alone, and not midway in a bond.", "In r²SCAN another route's end, with the products placed otherwise, lies 0.28 eV under this one's, so the barrier from there is that much higher.", "In r²SCAN the end is lower with more unpaired spins than the path had, and has that state's energy, without a relaxation of its own."], "conventions": "The reaction energy is the end's less the start's. Each is this route's own local minimum, with the reactants or the products side by side, and their lowest form can lie well under it. Atoms keep their numbers in the clean stack, but for added ones and the site's own H, which follow those, and z runs across the layers. Each near atom is given in one periodic image, so a bond may cross the cell's edge. An IAO charge is an atom's charge in our DFT code's intrinsic atomic orbitals.", "bonds_in_HSE06": {"broken": ["Si7–F209"], "formed": ["Si4–F209"]}, "barrier_eV": {"HSE06": 2.56, "HISS": 2.8, "r²SCAN": 2.47, "RPBE": 2.23}, "reverse_barrier_eV": {"HSE06": 0.19, "HISS": 0.18, "r²SCAN": 0.24, "RPBE": 0.11}, "reaction_energy_eV": {"HSE06": 2.37, "HISS": 2.61, "r²SCAN": 2.22, "RPBE": 2.12}, "agreement_of_the_functionals": {"spread_of_the_barrier": "0.57 eV, or 22% of HSE06's barrier", "all_give_the_reaction_energy_one_sign": true}, "paths": {"HSE06": {"distance_along_it_angstrom": [0.0, 0.51, 1.14, 1.74, 2.3, 2.77, 3.26], "uncorrected_energy_eV": [0.0, 0.06, 0.44, 1.49, 2.56, 2.42, 2.37], "lengths_angstrom": {"Si4–F209": [4.03, 3.74, 3.14, 2.45, 1.84, 1.68, 1.65], "Si7–F209": [1.61, 1.61, 1.63, 1.76, 2.35, 2.87, 3.15], "Si15–F209": [3.27, 3.17, 2.92, 2.65, 2.63, 2.7, 2.73]}}, "r²SCAN": {"distance_along_it_angstrom": [0.0, 0.51, 1.13, 1.74, 2.31, 2.86, 3.35], "uncorrected_energy_eV": [0.0, 0.05, 0.38, 1.38, 2.47, 2.28, 2.23], "lengths_angstrom": {"Si4–F209": [4.02, 3.76, 3.18, 2.48, 1.86, 1.67, 1.65], "Si7–F209": [1.61, 1.62, 1.63, 1.76, 2.34, 2.94, 3.17], "Si15–F209": [3.28, 3.19, 2.94, 2.67, 2.65, 2.74, 2.75]}}}, "rates": {"about": "Estimates as (kT/h) exp(−barrier/kT), with any zero-point term above, and with no entropy or tunnelling. They are for atoms that already lie as at that end, so the supply of a reactant isn't in them. A barrier under 0.15 eV has none, nor has a path with no top between its ends, or an end that is held or that lies over a dip. The isotope ratio is from the harmonic partition functions of the modes above. An error of 0.1 eV is a factor of 18 at 125 °C, and of 6 at 400 °C.", "forward at 125 °C": {"log10_per_second": {"HSE06": -19.5, "HISS": -22.5, "r²SCAN": -18.3, "RPBE": -15.3}, "spread_in_decades": 7.2}, "forward at 400 °C": {"log10_per_second": {"HSE06": -6.0, "HISS": -7.8, "r²SCAN": -5.3, "RPBE": -3.5}, "spread_in_decades": 4.3}, "reverse at 125 °C": {"log10_per_second": {"HSE06": 10.5, "HISS": 10.6, "r²SCAN": 9.9}, "spread_in_decades": 0.7}, "reverse at 400 °C": {"log10_per_second": {"HSE06": 11.7, "HISS": 11.8, "r²SCAN": 11.4}, "spread_in_decades": 0.4}}, "electrons_in_HSE06": {"gap of Si₀.₇₅Ge₀.₂₅, eV": 0.91, "start": {"iao_charges": {"F209": -0.53, "Si7": 0.62, "Si4": 1.09, "Si15": -0.15}}, "top": {"iao_charges": {"F209": -0.56, "Si7": 0.31, "Si4": 1.28, "Si15": -0.08}, "localised orbitals over the valence edge of Si₀.₇₅Ge₀.₂₅": [{"eV": 0.8, "spin": "both", "filling": 0.0, "largest_shares": {"Si7": 0.31, "Si24": 0.06, "Si16": 0.06, "Ge27": 0.06}}]}, "end": {"iao_charges": {"F209": -0.58, "Si7": 0.2, "Si4": 1.34, "Si15": -0.11}, "localised orbitals over the valence edge of Si₀.₇₅Ge₀.₂₅": [{"eV": 0.56, "spin": "both", "filling": 0.0, "largest_shares": {"Si7": 0.32, "Ge27": 0.06, "Si24": 0.06, "Si16": 0.05}}]}}, "ends_in_HSE06": {"start": [{"atom": "F209", "bonds_angstrom": {"Si7": 1.608}}, {"atom": "Si7", "bonds_angstrom": {"F209": 1.608, "Si15": 2.356, "Si16": 2.383, "Si8": 2.426}, "bond_angles_degrees": [101.4, 108.4, 108.4, 109.9, 109.9, 118.5]}, {"atom": "Si4", "bonds_angstrom": {"O161": 1.637, "O205": 1.653, "Si10": 2.367, "Si15": 2.383}, "bond_angles_degrees": [107.7, 107.8, 108.7, 109.2, 110.5, 112.8]}, {"atom": "Si15", "bonds_angstrom": {"Si7": 2.356, "Si23": 2.358, "Si20": 2.373, "Si4": 2.383}, "bond_angles_degrees": [93.1, 101.1, 109.1, 115.3, 116.9, 122.1]}], "end": [{"atom": "F209", "bonds_angstrom": {"Si4": 1.652}}, {"atom": "Si7", "bonds_angstrom": {"Si16": 2.298, "Si15": 2.319, "Si8": 2.43}, "bond_angles_degrees": [112.1, 118.7, 118.9]}, {"atom": "Si4", "bonds_angstrom": {"F209": 1.652, "O161": 1.662, "O205": 1.666, "Si15": 2.469, "Si10": 2.558}}, {"atom": "Si15", "bonds_angstrom": {"Si7": 2.319, "Si23": 2.323, "Si20": 2.363, "Si4": 2.469}, "bond_angles_degrees": [89.0, 102.4, 111.2, 113.7, 118.5, 122.9]}]}, "near_atoms_in_HSE06_angstrom": {"start": {"F209": [1.46, -0.74, -0.42], "Si4": [-1.72, 1.3, 0.98], "Si7": [1.8, -0.6, 1.15], "O161": [-1.08, 2.01, -0.35], "Si15": [-0.09, 0.19, 2.31], "O205": [-2.83, 0.17, 0.51], "O167": [-0.8, -1.37, -2.15], "O175": [-0.4, -2.84, 0.03], "O170": [0.72, 2.01, -2.26], "Si128": [-0.17, -2.75, -1.58], "Si120": [-0.04, 2.93, -1.18], "O186": [1.39, -2.91, -1.9], "Si130": [-1.65, -0.54, -3.26], "Si8": [3.52, 1.11, 1.11], "O151": [-2.95, 0.2, -2.64], "O185": [3.74, 1.57, -0.47], "Si3": [-3.99, -0.93, 0.94], "Si20": [-1.46, -1.24, 3.61], "Si16": [2.66, -2.5, 2.3], "Si23": [1.2, 1.54, 3.76], "Si10": [-2.83, 2.9, 2.32], "Si14": [2.64, 2.84, 2.45], "Si116": [2.79, -3.02, -2.7], "O146": [3.97, -2.18, -1.95], "Si24": [4.04, -1.21, 3.71], "Si19": [-4.18, 1.53, 3.69], "Si11": [5.35, 0.18, 2.31]}, "top, those over 0.1 Å from the start": {"F209": [0.0, 0.0, 0.0], "Si4": [-1.34, 0.99, 0.79], "Si7": [1.76, -0.6, 1.43], "O161": [-1.11, 2.16, -0.36], "Si15": [-0.05, 0.21, 2.63], "O205": [-2.63, 0.01, 0.44], "O186": [1.46, -2.73, -1.8], "Si3": [-3.88, -0.95, 0.91], "Si20": [-1.49, -1.29, 3.71], "Si16": [2.64, -2.61, 2.28], "Si23": [1.25, 1.62, 3.9], "Si10": [-2.7, 2.7, 2.2]}, "end, those over 0.1 Å from the start": {"F209": [-0.54, 0.06, -0.21], "Si4": [-1.49, 1.07, 0.69], "Si7": [1.96, -0.64, 1.59], "O161": [-1.23, 2.36, -0.33], "Si15": [-0.01, 0.21, 2.47], "O167": [-0.76, -1.39, -2.31], "O186": [1.46, -2.75, -1.8], "Si16": [2.71, -2.68, 2.34], "Si23": [1.25, 1.59, 3.85], "Si10": [-2.69, 2.71, 2.24]}}, "run_times": ["r²SCAN relaxation in our DFT code (208 atoms): 37 s on 16 vCPUs (AMD EPYC).", "r²SCAN single point with a search for lower states in our DFT code, 6 runs (208 atoms): 88 to 663 s each on 16 vCPUs (AMD EPYC, AMD EPYC 9755).", "sketches of the reaction's routes from a model of springs: 4 s on 2 vCPUs (AMD EPYC).", "searches for saddles and their ends with a learned potential, and not DFT (208 atoms): 24 s on one shared H100.", "r²SCAN single point in our DFT code, 4 runs (208 atoms): 32 to 61 s each on 16 vCPUs (AMD EPYC, Intel Xeon, Intel Xeon 6975P-C).", "r²SCAN relaxation of a reaction's end in our DFT code, 9 runs (208 atoms): 47 to 166 s each on 16 vCPUs (AMD EPYC, Intel Xeon).", "r²SCAN elastic band in our DFT code (208 atoms): 755 s on 16 vCPUs (Intel Xeon 6975P-C).", "HSE06 relaxation in our DFT code (208 atoms): 221 s on 16 vCPUs (AMD EPYC).", "HSE06 single point with a search for lower states in our DFT code, 2 runs (208 atoms): 29 to 34 s each on one H100.", "HSE06 relaxation of a reaction's end in our DFT code, 3 runs (208 atoms): 299 to 484 s each on 16 vCPUs (AMD EPYC 9755, Intel Xeon, Intel Xeon Platinum 8375C).", "HSE06 elastic band in our DFT code (208 atoms): 1,439 s on 32 vCPUs (Intel Xeon).", "HSE06 single point with a search for lower states in our DFT code, 4 runs (208 atoms): 407 to 891 s each on 32 vCPUs (AMD EPYC, Intel Xeon).", "HISS single point with a search for lower states in our DFT code, 4 runs (208 atoms): 530 to 1,275 s each on 32 vCPUs (AMD EPYC, Intel Xeon).", "HISS single point with a search for lower states in our DFT code (208 atoms): 58 s on one H200.", "HISS single point with a search for lower states in our DFT code (208 atoms): 45 s on one H100.", "RPBE single point with a search for lower states in our DFT code, 6 runs (208 atoms): 51 to 248 s each on 16 vCPUs (AMD EPYC, Intel Xeon)."]}